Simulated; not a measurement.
{"formula": "Sr2AgSn3", "space_group": "Fmmm", "property": "Mössbauer parameters", "of": {"nucleus": "119Sn"}, "method": {"name": "r²SCAN", "program": "dft", "known_error": "In our tests its isomer shifts missed 27 measured ones by 0.12 mm/s on average, and its splittings were typically a quarter off, and too large for tin(II)."}, "notes": ["The parameters are for atoms at rest. Velocities are for the γ ray of 23.87 keV. The splitting has the sign of eQVzz, for the excited level's tabulated quadrupole moment Q of −132 mb (Stone, IAEA, INDC(NDS)-0833, 2021). A site's number counts its element's sites in the structure's order.", "The isomer shift is against CaSnO₃ or SnO₂, from the density at the nucleus by a straight line that is fitted to the measured shifts of 27 sites. How well it ranks similar crystals hasn't been tested.", "Spin–orbit coupling is left out, which can move the gradients at and beside Sn. In our tests it moved some heavy elements' by next to nothing, and Bi's in Bi₂Se₃ by over half.", "Where the asymmetry is near 1, the signs and Vzz's axis say little."], "structure": {"cell": {"a": 9.52, "b": 9.502, "c": 16.444}, "sites": [["Sr", "8f", 0.25, 0.25, 0.25], ["Sr", "8g", 0.2452, 0, 0], ["Ag", "8i", 0, 0, 0.3329], ["Sn", "8i", 0, 0, 0.1699], ["Sn", "16m", 0, 0.2429, 0.4151]], "relaxed_in": "r²SCAN", "starting_structure": "a guess, made by putting other elements into a known structure and scaling its cell"}, "values": {"sites": {"Sn1": {"isomer_shift_mm_per_s": 1.87, "quadrupole_splitting_mm_per_s": -1.12, "Vzz_1e21_V_per_m2": 11.9, "asymmetry": 0.95, "Vzz_axis": "along b"}, "Sn2": {"isomer_shift_mm_per_s": 1.9, "quadrupole_splitting_mm_per_s": -0.86, "Vzz_1e21_V_per_m2": 9.93, "asymmetry": 0.56, "Vzz_axis": "at 86° to its shortest bond (to Ag)"}}, "mean_isomer_shift_mm_per_s": 1.89}, "ground_state": {"method": "r²SCAN", "program": "dft", "energy_above_hull_meV_per_atom": 12, "magnetic_order": "none"}, "notes_on_the_results": {"notes": ["By Löwdin's projections, Sn1's valence shell holds 1.34 s and 3.07 p electrons, of which the p orbital along the axis of Vzz holds 0.83 electrons, and the two across it 1.12 each on average; Sn2's valence shell holds 1.34 s and 3.02 p electrons, of which the p orbital along the axis of Vzz holds 0.84 electrons, and the two across it 1.09 each on average. These counts move charge from anions to cations, so they compare only between sites with like neighbours, and to about 0.03 electron. In our tests such counts followed large changes of a gradient, but not always those of about 10%. In a few test crystals an s electron was worth about +3.6 mm/s of shift, and a p electron −0.4."]}, "run_times": {"this_property": ["r²SCAN single point with electric field gradients, 2 runs (12 atoms): 18 s (243 k-points) and 23 s (512 k-points) on 16 vCPUs (Intel Xeon).", "r²SCAN single point (12 atoms, 243 k-points): 27 s on 16 vCPUs (Intel Xeon).", "Together these used 18 vCPU-minutes."]}}